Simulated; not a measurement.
{"formula": "BeSnAsP", "space_group": "I2_12_12_1", "property": "point defect", "of": {"defect": "Li on Be's site"}, "method": {"name": "HSE06 supercell at one k-point, with the atoms held where r²SCAN left them after a search in PBEsol, and corrected for its size", "program": "VASP 6.6.1, with our DFT code for the band gap and the permittivities, and pydefect 0.10.1 for the correction"}, "notes": ["Charges from +1 to −1 were calculated, in a supercell of 48 atoms whose images lie 10.3 Å apart. There, at one mean-value k-point, away from Γ, VASP relaxed eight defect structures with PBEsol, and then, with r²SCAN, the best at each charge that the defect held. A relaxation stops, often at its first step in the second functional, once it is predicted to gain under 4 meV more in the first or 8 meV in the second, and that gain is counted. One that runs out of steps may have up to 50 meV left. The size correction (after Kumagai and Oba) uses a static permittivity of 12.4 to 12.6 by axis.", "Only the nearest neighbours are listed, so longer bonds may be left out.", "A shallow level's depth isn't the hybrid's own, since the model takes its mass and permittivity from the study in r²SCAN."], "caution": "Some of these results are doubtful; see the notes after them.", "values": {"host_band_gap_eV": 1.38, "stable_charges": [0, -1], "transition_levels": [{"charges": "0/-1", "above_valence_band_eV": 0.03, "below_conduction_band_eV": 1.35, "kind": "shallow acceptor"}]}, "structure": {"cell": {"a": 5.509, "b": 5.508, "c": 11.087}, "sites": [["Be", "4c", 0, 0.25, 0.1321], ["Sn", "4c", 0, 0.25, 0.6268], ["As", "4b", 0.25, 0.443, 0], ["P", "4a", 0.2026, 0, 0.25]], "relaxed_in": "r²SCAN", "starting_structure": "a calculated one from the Open Quantum Materials Database"}, "ground_state": {"method": "r²SCAN", "program": "our DFT code", "energy_above_hull_meV_per_atom": 8, "magnetic_order": "none"}, "notes_on_the_results": {"notes": ["VASP then ran HSE06 on two of the defect's structures and on the perfect cell, with the atoms held. Those are the states that were stable in r²SCAN or might become so, and the hybrid hasn't tested any other charge. The valence-band top is the perfect cell's highest level, moved by r²SCAN's step from its k-point to the true top, and the gap of 1.4 eV is HSE06's by our DFT code. These values leave out spin–orbit coupling, which narrows the ground state's gap by 0.04 eV.", "As the Fermi level rises through the gap, the defect's charge goes from 0 to −1. (0/−1) is shallow: no deeper state of its hole was found, and a hydrogen-like model with a calculated band mass of 0.3 free-electron masses binds it by roughly 0.026 eV. No positive state was found to be stable in the gap.", "Counting from the valence-band top, the study from r²SCAN's energies, in the same gap, has (0/−1) shallow, about 0.026 eV from the valence-band top by a hydrogen-like model.", "At a charge of −1, it has 2 P at 2.36 Å and 2 As at 2.42 Å, where Be had 2 P at 2.20 Å and 2 As at 2.27 Å.", "In HSE06 some of the charge is in a band at a charge of 0, so that state is left out.", "These further numbers aren't settled. A state at a charge of 0 isn't counted, since some of the charge is in a band. If it is counted, then by HSE06's own states, at 0 and −1, (0/−1) lies 0.09 eV above the valence-band top. The energy of so spread a hole depends on the cell. At its one k-point, the perfect crystal's highest filled level lies 0.30 eV below the valence-band top, and the hole gains up to 0.13 eV by exchange with itself.", "The remaining notes are on the crystal's structure and ground state.", "At its size, the gap in r²SCAN is typically 20 to 40% too narrow, by our tests, and can be under half the real one."], "on_the_method": {"known_error": "Only two deep acceptors' levels were checked, which were 0.06 and 0.13 eV deeper than measured."}}, "run_times": {"this_property": ["Our DFT code, r²SCAN single point (8 atoms, 48 k-points): 8 s on 4 vCPUs (AMD EPYC).", "Our DFT code, HSE06 single point with band energies (8 atoms, 5×5×5 k-mesh, bands at 4 k-points): 99 s on 16 vCPUs (AMD EPYC).", "Our DFT code, r²SCAN single point with band energies (8 atoms, 128 k-points, bands at 4 k-points): 10 s on 4 vCPUs (AMD EPYC).", "Our DFT code, r²SCAN DFPT Γ-point phonons, permittivity and Born charges with their ground state (8 atoms, 128 k-points, 432-point k-mesh for the density and further k-points of its own for the field's response): 3.2 min on 16 vCPUs (AMD EPYC).", "pydefect, finite-size charge corrections, 8 runs: 2 to 3 s each on 4 vCPUs, summing to 17 s.", "Its runs, timed or not, include those on the perfect crystal, and the semilocal search for the defect's structures."]}}